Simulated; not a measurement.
{"formula": "CsPuF5", "space_group": "C2/c", "property": "relaxed structure and formation energy", "method": {"name": "r²SCAN", "program": "dft", "known_error": "On compounds of Pa to Cm in our tests, with or without rVV10, it missed over 50 measured formation enthalpies by 0.07 to 0.08 eV per atom and 147 volumes by 2.2% on average."}, "notes": ["DFT took every step of the relaxation. No distortion of lower symmetry was looked for, except any that an order of spins or orbitals brings, so the crystal may be unstable against one.", "The values with spin–orbit coupling rest on a further run, with no atom moved and the spins started along c. All the others leave it out. With Pa to Cm we haven't tested the coupling's effect on the formation energy against measurement, and it can differ much between functionals and between programs.", "The hull is built from a list of measured and predicted phases of these elements, in the same method. Most of those were relaxed by a learned potential and then loosely by DFT, which in a few left the potential's cell as it was.", "In our tests the cohesive energies of Th to Cm missed by up to 1 eV per atom.", "The density takes Pu's mass number as 244.", "A label such as F1 counts that element's sites, in the structure's order.", "The formation energy is relative to bcc Cs, distorted δ-Pu (not its usual form, antiferromagnetic in r²SCAN, unlike the real metal) and F₂ molecules.", "Our list of phases has no other structure of this formula, so none was compared.", "A partly filled 5f shell has several states in r²SCAN, and a calculation can end in one that is up to 0.1 eV per atom above the lowest, with another gap and another ranking of the magnetic orders.", "The moments on plutonium are the spins alone, without the orbital moment, which opposes the spin and is usually as large or larger. The real moments on plutonium, and their order, may be quite different, or they may vanish.", "Plutonium has no stable isotope, so this crystal is radioactive.", "With spin–orbit coupling a gap in r²SCAN is usually too narrow, so it needn't be nearer the real one than the gap without.", "r²SCAN can choose the wrong magnetic order, or give one to a crystal that really has none."], "caution": "Some of these results are doubtful; see the notes after them.", "structure": {"cell": {"a": 10.743, "b": 8.261, "c": 9.003, "beta": 110.76}, "sites": [["Cs", "4e", 0, 0.4751, 0.25], ["Pu", "4a", 0, 0, 0], ["F", "4e", 0, 0.0465, 0.25], ["F", "8f", -0.0002, 0.2567, 0.9776], ["F", "8f", 0.2086, -0.0074, 0.5989]], "relaxed_in": "r²SCAN", "before_relaxation": {"source": "a calculated one from the Alexandria database", "space_group": "C2/c", "cell": {"a": 10.824, "b": 8.271, "c": 9.055, "beta": 111.53}, "sites": [["Cs", "4e", 0, 0.4772, 0.25], ["Pu", "4a", 0, 0, 0], ["F", "4e", 0, 0.0358, 0.25], ["F", "8f", 0.0066, 0.2565, 0.9805], ["F", "8f", 0.2082, 0.0092, 0.5932]]}}, "values": {"formation_energy_eV_per_atom": -3.614, "energy_above_hull_meV_per_atom": 75, "cohesive_energy_eV_per_atom": 4.8, "band_gap_eV": 1.29, "gap_is_direct": true, "least_direct_gap_eV": 1.29, "density_g_per_cm3": 4.2, "volume_Å3_per_atom": 26.68, "magnetic_order": "ferromagnetic", "kind_of_order_is_decided_in_this_method": false, "net_moment_μB_per_formula_unit": 4.0, "formation_energy_with_spin_orbit_eV_per_atom": -3.633, "band_gap_with_spin_orbit_eV": 1.16, "dimensions_of_bonding": 3, "is_polar": false, "nearest_neighbours_Å": {"Pu–F": 2.1, "Cs–F": 2.95}, "neighbours": {"Cs": "7 F (6 at 2.95 to 3.04 and 1 at 3.54 Å)", "Pu": "6 F (2 at 2.10, 2 at 2.13 and 2 at 2.28 Å) [PuF₆ octahedron, angles 86 to 94°]", "F1": "2 Pu at 2.28 Å (161° apart) and 1 Cs at 3.54 Å", "F2": "1 Pu at 2.13 Å and 2 Cs at 3.02 and 3.04 Å", "F3": "1 Pu at 2.10 Å and 1 Cs at 2.95 Å"}, "lowest_mixture_of_other_formulas": [{"formula": "CsPu3F13", "space_group": "Pmc2_1", "share_of_atoms": 0.607, "formation_energy_eV_per_atom": -3.846, "structure_is_by_analogy": true}, {"formula": "Cs3PuF7", "space_group": "Cm", "share_of_atoms": 0.393, "formation_energy_eV_per_atom": -3.447, "structure_is_by_analogy": true}], "energy_above_that_mixture_meV_per_atom": 75}, "notes_on_the_results": {"notes": ["The lowest orders that were compared lie within 1 meV per magnetic atom of each other, so in this method the crystal would order only below about 10 K, if at all, unless other pairs of spins couple more strongly.", "Through its 6 F, Pu shares corners with 2 Pu (Pu–F–Pu 161°). That count leaves out Cs.", "The magnetic order is undecided, since the lowest states are too close to rank with confidence.", "The band gap is direct, at Γ. Both edges of the gap belong to the majority spin. r²SCAN puts the filled 5f levels of plutonium too high and the empty ones too low, so the real gap may be much wider than r²SCAN's, as it was by 1.5 to 2 eV in our tests of three dioxides."]}, "run_times": {"relaxation_and_ground_state": ["The learned potential PET-OMat, first guess at the structure, which DFT may not use (14 atoms): 9 s on 4 vCPUs (Intel Xeon).", "r²SCAN single point, 14 runs (spin-polarised): from 53 s (14 atoms, 18 k-points, light settings) to 2.7 min (28 atoms, 9 k-points, light settings) on 4 vCPUs (Intel Xeon), summing to 25 min.", "r²SCAN single point, 15 runs (spin-polarised): from 22 s (28 atoms, 18 k-points, light settings) to 3.6 min (28 atoms, 72 k-points) on 16 vCPUs, summing to 24 min.", "r²SCAN relaxation, with its SCF unconverged (14 atoms, 30 k-points, spin-polarised): 1.8 min on 16 vCPUs (AMD EPYC).", "r²SCAN relaxation, 4 runs (14 atoms, spin-polarised): from 72 s (36 k-points, 2 steps) to 13 min (30 k-points, 19 steps) on 16 vCPUs (Intel Xeon), summing to 19 min.", "r²SCAN single point with band energies, 3 runs (14 atoms, spin-polarised): from 39 s (18 k-points, bands at 15 k-points) to 3.2 min (128 k-points, bands at 74 k-points) on 16 vCPUs (Intel Xeon), summing to 5.6 min.", "r²SCAN+SOC single point with band energies, 2 runs (14 atoms, 18 k-points): 5.1 min (bands at 15 k-points) and 21 min (with a search for the band edges over many further k-points) on 16 vCPUs (Intel Xeon).", "Together these used 22 vCPU-hours."]}}